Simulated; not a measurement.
{"formula": "Rb2HgSe2", "space_group": "Ibam", "property": "spin–orbit splittings at the band edges", "method": {"name": "r²SCAN with spin–orbit coupling", "program": "dft", "known_error": "In our tests on 11 semiconductors with no atom heavier than tellurium, r²SCAN's split-off energies were typically 5% under the measured ones (in Carrier and Wei, arXiv:cond-mat/0403409), while its gaps are usually too narrow, and its spin splittings have had only one test against measurement (Sakano et al., arXiv:1205.3005)."}, "notes": ["The bands, and so the gap, were made self-consistent with spin–orbit coupling, with no atom moved.", "The crystal has an inversion, which with time reversal keeps every level twofold, so no band's spins are split.", "The remaining notes are on the crystal's structure and ground state.", "The gap in r²SCAN+rVV10 is typically 20 to 30% too narrow, by our tests."], "structure": {"cell": {"a": 7.201, "b": 13.849, "c": 6.979}, "sites": [["Rb", "8j", 0.1776, 0.3569, 0], ["Hg", "4a", 0, 0, 0.25], ["Se", "8j", 0.1995, 0.1083, 0]], "relaxed_in": "r²SCAN+rVV10", "starting_structure": "a calculated one from the Alexandria database"}, "values": {"r²SCAN_gap_without_the_coupling_eV": 1.79, "r²SCAN_gap_with_the_coupling_eV": 1.69, "valence_top_at": "Γ", "conduction_bottom_at": "Γ", "valence_split_off_energy_eV": 0.28, "valence_spin_splitting_meV": 0, "valence_spin_splitting_coefficient_α_eV_Å": 0, "conduction_spin_splitting_meV": 0, "conduction_spin_splitting_coefficient_α_eV_Å": 0}, "ground_state": {"method": "r²SCAN+rVV10", "program": "dft", "energy_above_hull_meV_per_atom": 8, "magnetic_order": "none"}, "notes_on_the_results": {"notes": ["Without the coupling, the valence edge at Γ has three levels within 160 meV. With it, the second pair of levels there lies 76 meV lower than the first, and the third 352 meV lower. That fits one threefold level which the crystal field has split, with a split-off energy of 279 meV, though the levels' orbitals weren't examined.", "Without the coupling, the conduction edge isn't a threefold level that lies clear of the other bands, so it gets no split-off energy.", "The remaining notes are on the crystal's structure and ground state.", "The crystal lies 8 meV per atom above another structure of this formula, one built by analogy with a form of Cs₂HgSe₂, in space group Pbam."]}, "run_times": {"this_property": ["r²SCAN single point, 2 runs (10 atoms): 10 s (32 k-points) and 21 s (135 k-points) on 4 vCPUs (Intel Xeon).", "r²SCAN single point with band energies, 2 runs (10 atoms, 32 k-points): 13 s (bands at 4 k-points) and 34 s (bands at 60 k-points) on 4 vCPUs (Intel Xeon).", "r²SCAN+SOC single point with band energies (10 atoms, 32 k-points, with a search for the band edges over many further k-points): 12 s on 16 vCPUs (Intel Xeon).", "Together these used 8.4 vCPU-minutes."]}}